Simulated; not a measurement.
{"formula": "Nb5Ir", "space_group": "Cmmm", "property": "relaxed structure and formation energy", "method": {"name": "r²SCAN", "program": "dft", "known_error": "On alloys and other crystals with few anions or none in our tests, it missed measured formation enthalpies by 0.05 eV per atom and volumes by 1.5% on average. Its competing phases and elements may have used any of our builds. Put on one zero, their energies agreed within 0.13 meV per atom in nine of ten, but about one magnetic run in fifty ended in another state."}, "notes": ["A learned potential took the relaxation's first steps, and DFT finished it. No distortion of lower symmetry was looked for, except any that an order of spins or orbitals brings, so the crystal may be unstable against one.", "The values with spin–orbit coupling rest on a further run, with no atom moved. All the others leave it out.", "The hull is built from a list of measured and predicted phases of these elements, in the same method. Most of those were relaxed by a learned potential and then loosely by DFT, which in a few left the potential's cell as it was.", "In our tests the cohesive energies of 22 transition metals missed by 0.4 eV per atom on average, and a compound carries its elements' errors in proportion.", "The states at the Fermi level are averaged over about 0.1 eV.", "A label such as Nb1 counts that element's sites, in the structure's order.", "The formation energy is relative to bcc Nb and fcc Ir."], "structure": {"cell": {"a": 4.603, "b": 13.726, "c": 3.271}, "sites": [["Nb", "2a", 0, 0, 0], ["Nb", "4i", 0, 0.3357, 0], ["Nb", "4j", 0, 0.1643, 0.5], ["Ir", "2c", 0.5, 0, 0.5]], "relaxed_in": "r²SCAN", "before_relaxation": {"source": "a calculated one from the Alexandria database", "space_group": "Cmmm", "cell": {"a": 4.618, "b": 13.751, "c": 3.298}, "sites": [["Nb", "2a", 0, 0, 0], ["Nb", "4i", 0, 0.3356, 0], ["Nb", "4j", 0, 0.1644, 0.5], ["Ir", "2c", 0.5, 0, 0.5]]}}, "values": {"formation_energy_eV_per_atom": -0.272, "energy_above_hull_meV_per_atom": 55, "cohesive_energy_eV_per_atom": 6.82, "band_gap_eV": 0.0, "states_at_fermi_level_per_eV_per_atom": 0.71, "unenhanced_sommerfeld_coefficient_mJ_per_K2_per_mol_of_atoms": 1.67, "density_g_per_cm3": 10.55, "volume_Å3_per_atom": 17.22, "magnetic_order": "none", "formation_energy_with_spin_orbit_eV_per_atom": -0.276, "band_gap_with_spin_orbit_eV": 0.0, "states_at_fermi_level_with_spin_orbit_per_eV_per_atom": 0.71, "dimensions_of_bonding": 3, "is_polar": false, "nearest_neighbours_Å": {"Nb–Ir": 2.79, "Nb–Nb": 2.79}, "neighbours": {"Nb1": "10 Nb (4 at 2.79, 4 at 3.22 and 2 at 3.27 Å) and 4 Ir at 2.82 Å", "Nb2": "2 Ir at 2.79 Å and 12 Nb (6 at 2.82 to 2.87 and 6 at 3.22 to 3.29 Å)", "Nb3": "12 Nb (8 at 2.79 to 2.87 and 4 at 3.27 to 3.29 Å) and 2 Ir at 3.22 Å", "Ir": "12 Nb (4 at 2.79, 4 at 2.82 and 4 at 3.22 Å) and 2 Ir at 3.27 Å"}, "lowest_mixture_of_other_formulas": [{"formula": "Nb3Ir", "space_group": "Pm-3n", "share_of_atoms": 0.556, "formation_energy_eV_per_atom": -0.487, "structure_is_from": "the Materials Project"}, {"formula": "Nb15Ir", "space_group": "Pm-3m", "share_of_atoms": 0.444, "formation_energy_eV_per_atom": -0.126, "structure_is_from": "our own calculations"}], "energy_above_that_mixture_meV_per_atom": 55}, "notes_on_the_results": {"notes": ["Another structure of this formula, one from Alexandria in space group Cmmm too but with its atoms arranged differently, lies 28 meV per atom below the crystal. That structure has a formation energy of −0.300 eV per atom and 17.2 Å³ per atom, and is listed with 6 atoms in its primitive cell. On its own mesh of k-points, that structure's gap is zero in r²SCAN.", "No lower state came from starting with parallel or opposed spins."]}, "run_times": {"relaxation_and_ground_state": ["The learned potential PET-MAD, first guess at the structure, which DFT may not use (6 atoms): 14 s on 4 vCPUs (Intel Xeon).", "r²SCAN single point, 18 runs: from 8 s (6 atoms, 336 k-points, light settings) to 41 s (12 atoms, 160 k-points, spin-polarised, light settings) on 4 vCPUs (Intel Xeon), summing to 5.7 min.", "r²SCAN single point, 2 runs (12 atoms, spin-polarised, light settings): 10 s (192 k-points) and 13 s (168 k-points) on 16 vCPUs (Intel Xeon).", "r²SCAN relaxation (6 atoms, 384 k-points, 7 steps): 25 s on 4 vCPUs (Intel Xeon).", "r²SCAN relaxation (6 atoms, 864 k-points, 5 steps): 11 s on 16 vCPUs (Intel Xeon).", "r²SCAN single point with band energies (6 atoms, 432 k-points, bands at 358 k-points): 5 s on 16 vCPUs (AMD EPYC).", "r²SCAN single point with density of states (6 atoms, 243 k-points, 1,944-point k-mesh for the density of states): 22 s on 4 vCPUs (Intel Xeon).", "r²SCAN+SOC single point with density of states (6 atoms, 243 k-points, 1,944-point k-mesh for the density of states): 30 s on 16 vCPUs (Intel Xeon).", "Together these used 45 vCPU-minutes."]}}